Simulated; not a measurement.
{"formula": "CsNaPtP2", "space_group": "Cmcm", "property": "effective masses", "method": {"name": "r²SCAN+rVV10 without spin–orbit coupling or phonons, as the bare bands' conductivity masses, averaged over each edge's carriers at 300 K", "program": "The DFT code and BoltzTraP2 26.3.1", "known_error": "In our tests against HSE06 with spin–orbit coupling, r²SCAN's mean masses were 8% off for the electrons of 12 semiconductors and 13% off for the holes of nine, which were mostly too light."}, "notes": ["A carrier's mass is the harmonic mean over directions.", "The distance to the next band is the least at one k-point, among the states within 0.1 eV of the edge.", "Spin–orbit coupling on its heavy atoms can change the masses markedly.", "Coordinates of k are in the reciprocal axes of the conventional cell."], "caution": "The crystal's structure or ground state is in some doubt; see the notes after the results.", "structure": {"cell": {"a": 6.648, "b": 12.398, "c": 6.04}, "sites": [["Cs", "4c", 0, 0.4021, 0.25], ["Na", "4c", 0, 0.7911, 0.25], ["Pt", "4a", 0, 0, 0], ["P", "8g", 0.164, 0.1222, 0.25]], "relaxed_in": "r²SCAN+rVV10", "starting_structure": "a calculated one, made by putting other elements into a structure from the Materials Project or the Crystallography Open Database and relaxing it with the learned potential PET-OMat"}, "values": {"electron_mass_mₑ": 0.21, "electron_masses_by_direction_mₑ": {"along c": 0.088, "along a": 0.59, "along b": 0.92}, "electron_density_of_states_mass_mₑ": 0.35, "effective_density_of_conduction_states_at_300_K_per_cm3": 5.3e+18, "conduction_bottom_at": "Γ", "distance_to_the_next_conduction_band_eV": 0.63, "hole_mass_mₑ": 0.38, "hole_masses_by_direction_mₑ": {"along c": 0.14, "along b": 3.4, "along a": 6.5}, "hole_density_of_states_mass_mₑ": 1.4, "effective_density_of_valence_states_at_300_K_per_cm3": 4.2e+19, "valence_top_at": "zone-boundary point k = (0, 1, 0)", "distance_to_the_next_valence_band_eV": 1.03}, "ground_state": {"method": "r²SCAN+rVV10", "program": "dft", "energy_above_hull_meV_per_atom": 50, "magnetic_order": "none"}, "notes_on_the_results": {"notes": ["The remaining notes are on the crystal's structure and ground state.", "At its size, the gap in r²SCAN+rVV10 is typically 20 to 40% too narrow, by our tests, and can be under half the real one."]}, "run_times": {"this_property": ["r²SCAN+rVV10 single point with band energies, 6 runs (10 atoms, 96 k-points): from 7 s (bands at 249 k-points) to 19 s (bands at 251 k-points) on 16 vCPUs (Intel Xeon), summing to 77 s.", "BoltzTraP2, band interpolation and Boltzmann transport (10 atoms, 3 bands, 763 irreducible k-points): 23 s on 4 vCPUs (AMD EPYC).", "Together these used 22 vCPU-minutes."]}}